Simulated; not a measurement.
{"step": "Ti(CH3)Cl3* + SiH3* → Ti(CH3)Cl2* + SiH3Cl*", "face": "C54-TiSi₂(111)", "about": "Part of a network of reactions for the thermal atomic layer deposition of TiSi2 on itself. The slab was cut from the crystal at rev-vdW-DF2's lattice (a = 4.805, b = 8.267, c = 8.541 Å), and is 6.9 Å thick, with its lowest 42% of atoms held and Si outermost. In rev-vdW-DF2 it had the lowest surface energy of 26 endings of 9 low-index faces that aren't polar, each in its smallest cell, at chemical potentials midway between those of the film's equilibria with its two neighbouring solids. In rev-vdW-DF2's tests of this slab with Cl, CO and an adatom, a finer k-mesh than the energies' moved an energy of adsorption by up to 0.01 eV (1.1%), a wider cell (where the site was the same) by 0.006 eV (0.5%), and more held layers by 0.04 eV (3.5%), where the percentages are of those energies' mean size. The film is taken to be this form of the crystal, though it may grow in another, or be amorphous.", "method": "Plane-wave PAW DFT in our DFT code. rev-vdW-DF2 made the structures and vibrations, from starts that learned potentials proposed, and r²SCAN+rVV10, optB88-vdW and RPBE are single points on those structures. optB88-vdW is close kin to rev-vdW-DF2, so their agreement shows little, and RPBE has no dispersion, so it binds large fragments too weakly. A star marks what is adsorbed. Each fragment is alone in its cell on a clean face, where a film that grows is crowded and rough. Energies are electronic, with no zero-point energy unless they say so. The slab is Ti24Si48, with its lowest 30 atoms held, in a cell of 1.36 nm² by 25 Å, with a dipole correction. Its k-mesh is 2×2 shifted for structures and 3×3 for energies, which are extrapolated from a Gaussian smearing of 0.2 eV. Each energy had a search for lower electronic states. rev-vdW-DF2's also tested for a magnet, and the other methods have spin only where it found one. Wavenumbers are with the slab held still, so by the reduced mass the stretch of a bond to one of its atoms is too low, by up to about half where that atom is much the lighter. Reactants and products are each at their lowest found, and apart, from runs that aren't among those timed here. For a metal complex that any cycle doses, a whole silane, H2, O2, O3 and N2O, that is only among the forms in which it lands from the gas. Atoms count as bonded within 1.22 times the sum of their covalent radii plus 0.1 Å, and hollows of different stacking aren't told apart.", "search": "The learned potential PET-MAD began 18 scans and 40 guesses with the bonds half made, and refined the lowest, which it also tried at 24 other places. Another learned potential climbed from 32 copies of the lowest tops. DFT tried 3 of the lowest paths, and a lower one may exist. Moves between sites and conformers are taken to be faster than the step. One calculator jumped between all these structures, which is the likely cause of any warning on its trajectory's energy.", "known_errors": ["Against 15 barriers of small molecules on Ru, Rh, Ir and NiAl, derived from measurements (three are those of functionals that match molecular beams, one of them RPBE), the mean absolute error was 0.41 eV (46% of the mean size) in rev-vdW-DF2, 0.50 (55%) in r²SCAN+rVV10, 0.35 (39%) in optB88-vdW and 0.16 (18%) in RPBE. On average rev-vdW-DF2 put the 7 from the gas 0.56 eV (77%) too low, the 5 splittings on the surface 0.29 eV (31%) too low and the 3 recombinations 0.28 eV (22%) too high. In rev-vdW-DF2, 29 differences between them of over 0.2 eV (0.87 on average) were 58% off, and 86% had the right sign. So rev-vdW-DF2 missed our pass mark (0.2 eV and 25%, with differences under 50% off and 85% right in sign). RPBE met it. Trends between faces are barely tested. No measured case had a halogen, a precursor or a large ligand, or was on Mo or a silicide.", "In all 26 whole reactions that were checked against tabulated enthalpies (of metal halides, carbonyls and RuO₄), all four methods put the way from the gaseous precursor to the film too far uphill, by a mean 1.6 to 1.9 eV a molecule (47% to 57% of the mean size). Their spread doesn't show this error, and how it's shared among the steps is unknown.", "A random 162 steps were searched again on PET-MAD alone, about three times as hard and from another seed. In rev-vdW-DF2 its top was over 0.1 eV lower (about 14% of a typical barrier) in 24, and that much higher in 11. Only 10 of the lower ones were converged saddles that lead to the products, and those were at most 0.5 eV lower.", "As a test of the program alone, VASP made r²SCAN+rVV10 single points on the same structures for 1099 steps of smaller fragments without spin. Its barriers differed from our DFT code's by a mean 0.004 eV (0.6% of their mean size), and by at most 0.03."], "outcome": "The top is a saddle that was converged on DFT's forces, with a negative curvature along its mode. DFT relaxations from its two sides gave the structures before and after it. Those could stop at 0.05 eV/Å, so either may be a shelf and no true minimum.", "top_above_the_reactants_eV": {"r²SCAN+rVV10": 1.07, "optB88-vdW": 1.18, "RPBE": 1.42}, "reaction_energy_eV": {"rev-vdW-DF2": 0.61, "r²SCAN+rVV10": 0.68, "optB88-vdW": 0.62, "RPBE": 0.62, "range": "0.07 eV, 11% of their mean size (0.07 eV without RPBE)", "signs": "agree"}, "rates": {"about": "By transition-state theory, at kT/h over the highest in free energy of the top and the two sides, with no tunnelling, diffusion or count of equivalent paths. Where two fragments meet, a constant is per site, and is to be multiplied by both coverages. The adsorbate's atoms vibrate harmonically on a rigid slab, with imaginary modes and those under 50 cm⁻¹ raised to that, which understates the entropy of what is loosely bound.", "°C": [200, 300, 400], "forward": {"rev-vdW-DF2_zero_point_change_to_the_top_eV": -0.07, "rev-vdW-DF2_prefactor_over_the_top_at_300_°C_per_s": "4.5e+12", "log10_rate_constant_per_s": {"rev-vdW-DF2": [1.6, 3.6, 5.0], "r²SCAN+rVV10": [2.0, 3.9, 5.3], "optB88-vdW": [0.8, 2.9, 4.4], "RPBE": [-1.8, 0.8, 2.6], "range": [3.8, 3.1, 2.7], "range_without_RPBE": [1.2, 1.0, 0.9]}}, "backward": {"rev-vdW-DF2_zero_point_change_to_the_top_eV": -0.08, "rev-vdW-DF2_prefactor_over_the_top_at_300_°C_per_s": "1.3e+11", "log10_rate_constant_per_s": {"rev-vdW-DF2": [6.7, 7.5, 8.1], "r²SCAN+rVV10": [7.8, 8.4, 8.9], "optB88-vdW": [6.0, 6.9, 7.6], "RPBE": [3.4, 4.8, 5.7], "range": [4.4, 3.6, 3.2], "range_without_RPBE": [1.8, 1.5, 1.3]}}}, "in_rev-vdW-DF2": {"apart": {"Ti(CH3)Cl3*": "Ti to 3 Si and 1 Ti; C to 1 Si; Cl to 1 Si", "SiH3*": "Si to 1 Si and 1 Ti; H to 1 Ti", "Ti(CH3)Cl2*": "Ti to 4 Si and 2 Ti; C to 1 Si; Cl to 1 Ti", "SiH3Cl*": "no bond to the slab"}, "along_the_path": {"before": {"eV_against_the_top_on_the_structures_mesh": -1.03, "parting_Ti1–Cl8_Å": 2.27, "forming_Cl8–Si9_Å": 3.85, "bonded": "Ti to 2 Si and 1 Ti; C to 1 Si; Cl to 1 Ti (×2); Si to 1 Si and 1 Ti; H to 1 Ti"}, "top": {"eV_against_the_top_on_the_structures_mesh": 0.0, "parting_Ti1–Cl8_Å": 3.04, "forming_Cl8–Si9_Å": 2.25, "bonded": "Ti to 2 Si and 1 Ti; Cl to 1 Ti (×2); Si to 2 Si and 1 Ti; H to 1 Si and 1 Ti"}, "after": {"eV_against_the_top_on_the_structures_mesh": -0.49, "parting_Ti1–Cl8_Å": 4.63, "forming_Cl8–Si9_Å": 2.17, "bonded": "Ti to 2 Si; Cl to 1 Ti; Si to 1 Si and 1 Ti; H to 1 Si and 1 Ti"}}, "at_the_top": {"bonds_to_the_slab_Å": {"Ti1–Si(s)": [2.48, 2.75], "Ti1–Ti(s)": [3.27], "Cl6–Ti(s)": [2.7], "Cl7–Ti(s)": [2.75], "Si9–Ti(s)": [2.68], "Si9–Si(s)": [2.81, 2.91], "H10–Ti(s)": [1.81], "H10–Si(s)": [1.83]}, "own_bonds_Å": {"Ti1–C2": 2.1, "Ti1–Cl6": 2.34, "Ti1–Cl7": 2.35, "Cl8–Si9": 2.25, "Si9–H10": 1.74, "Si9–H11": 1.5, "Si9–H12": 1.5}, "bader_charge_e": -0.67, "bader_charges_e": {"Ti1": 1.58, "C2": -0.41, "Cl6": -0.63, "Cl7": -0.64, "Cl8": -0.74, "Si9": 1.93}, "work_function_eV": {"clean": 4.68, "with_it": 4.82}, "d_band_centre_of_the_bonded_atoms_when_clean_eV": 1.13, "largest_move_of_a_slab_atom_Å": 0.3, "wavenumbers_cm-1": "70i 55 57 64 91 104 115 118 125 134 140 173 218 230 246 269 295 340 350 435 520 543 590 642 734 860 924 1117 1346 1375 1457 2072 2112 2836 2984 3041", "structure_Å": "Ti1 0.00 0.00 1.51; C2 1.34 1.06 2.73; H3 2.37 0.70 2.90; H4 0.75 0.89 3.66; H5 1.36 2.14 2.52; Cl6 1.13 -2.03 1.83; Cl7 -1.65 1.64 1.89; Cl8 -2.26 -1.84 2.39; Si9 -4.20 -2.67 1.61; H10 -4.15 -1.22 0.65; H11 -5.08 -2.10 2.68; H12 -3.97 -4.12 1.94; Ti(s) 1.13 -1.94 -0.87; Si(s) 0.04 0.36 -0.94; Si(s) 2.29 0.43 0.05; Ti(s) -1.89 1.91 -0.84; Ti(s) -4.81 -1.92 -0.89; Si(s) -2.91 -3.50 -0.74; Si(s) -6.43 -3.64 0.03; Si(s) -3.75 0.39 -0.12"}}, "notes": ["SiH3Cl* is taken as it lands from the gas, with no full bond from its Si to the slab. A form with one may be much lower, and may be the one in which it lands on another face."], "doubts": ["Some of these results are doubtful; see the notes after them."], "notes_on_the_results": {"doubts": ["SiH3Cl* has a pose 0.24 eV lower in rev-vdW-DF2 that counts as broken, though its Si–H distance is only 1.93 Å, so its energy depends on where a bond is taken to end."]}, "run_times": ["a search for a fragment's poses with the learned potential PET-MAD (80 atoms): 758 s on 16 vCPUs (AMD EPYC).", "a search for a step's saddles with the learned potential PET-MAD (84 atoms): 1,941 s on 16 vCPUs (AMD EPYC).", "rev-vdW-DF2 search for a saddle and its ends in our DFT code, with the learned potential PET-MAD choosing the steps (84 atoms): 2,071 s on 16 vCPUs (AMD EPYC).", "rev-vdW-DF2 relaxation of a slab in our DFT code (72 atoms): 25 s on 16 vCPUs (AMD EPYC).", "rev-vdW-DF2 single point on a slab in our DFT code, with a search for lower electronic states, 3 runs (72 to 84 atoms): 14 to 272 s each on 16 vCPUs (AMD EPYC).", "r²SCAN+rVV10 single point on a slab in our DFT code, with a search for lower electronic states, 2 runs (72 to 84 atoms): 85 to 217 s each on 16 vCPUs (AMD EPYC).", "optB88-vdW single point on a slab in our DFT code, with a search for lower electronic states, 2 runs (72 to 84 atoms): 27 to 73 s each on 16 vCPUs (AMD EPYC).", "RPBE single point on a slab in our DFT code, with a search for lower electronic states, 2 runs (72 to 84 atoms): 19 to 41 s each on 16 vCPUs (AMD EPYC).", "searches for saddles and their ends with a learned potential, and not DFT (84 atoms): 29 s on one shared H100.", "rev-vdW-DF2 force constants of an adsorbate by finite differences in our DFT code, 2 runs (84 atoms): 408 to 591 s each on 16 vCPUs (AMD EPYC)."]}